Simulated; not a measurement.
{"formula": "SbO(AsO4)", "space_group": "P2_12_12_1", "property": "refractive index and optical absorption", "method": {"name": "r²SCAN by independent particles, moved to HSE06's gap, without excitons, local fields, phonons or spin–orbit coupling", "program": "dft", "known_error": "In our tests on 54 crystals with direct gaps over 1.2 eV, it missed the refractive index measured below the gap by 3% on average, while Abbe numbers were about a quarter too high, and absorption near the edge was often only half the measured."}, "notes": ["If p, d or f levels of Sb form a band edge, spin–orbit coupling mixes them, which can brighten a weak or forbidden transition, though not one that parity forbids, and can shrink the spread between polarisations.", "The onsets share the error of HSE06's gap. In our tests on 31 oxides and halides of Zn, Cd, Ga, In, Ge, Sn or Sb, HSE06's gap was nearly always narrower than the measured one, by 0.55 eV on average.", "The remaining notes are on the crystal's structure and ground state.", "The gap in r²SCAN is typically 20 to 30% too narrow, by our tests."], "caution": "The crystal's structure or ground state is in some doubt; see the notes after the results.", "values": {"refractive_index_at_long_wavelengths": 1.75, "electronic_permittivity": 3.06, "refractive_index_at_589_nm": 1.77, "refractive_index_at_589_nm_by_polarisation": {"along a": 1.77, "along b": 1.79, "along c": 1.76}, "birefringence_at_long_wavelengths": 0.021, "birefringence_at_589_nm": 0.022, "abbe_number": 40, "onset_of_direct_absorption_at_1_per_μm_eV": 4.59, "onset_above_band_gap_eV": 0.62, "onset_of_direct_absorption_at_10_per_μm_eV": 5.51, "direct_absorption_at_589_nm_per_μm": 0, "efficiency_of_an_ideal_solar_cell_0.5_μm_thick_by_direct_absorption_percent": 0.0}, "structure": {"cell": {"a": 4.923, "b": 8.789, "c": 9.215}, "sites": [["Sb", "4a", 0.1171, 0.152, 0.3972], ["As", "4a", 0.1069, 0.5291, 0.7879], ["O", "4a", 0.0503, 0.5011, 0.9675], ["O", "4a", 0.0797, 0.8243, 0.0283], ["O", "4a", 0.1778, 0.6123, 0.2454], ["O", "4a", 0.1869, 0.0201, 0.8061], ["O", "4a", 0.2226, 0.706, 0.7494]], "relaxed_in": "r²SCAN", "starting_structure": "a calculated one from the Materials Project"}, "ground_state": {"method": "r²SCAN", "program": "dft", "energy_above_hull_meV_per_atom": 0, "magnetic_order": "none"}, "notes_on_the_results": {"notes": ["Every transition is moved up by 1.15 eV, which makes the least direct gap 3.99 eV, as in HSE06. The band gap in HSE06 is 3.97 eV, and without phonons nothing is absorbed between the two.", "The transition across r²SCAN's least direct gap, at Γ, is weak: its Kane energy 2|p|²/m is 0.07 eV, as a mean over polarisations (0.22 along a, 0.00 along b and 0.00 along c). That is summed over the 2 transitions within about 0.03 eV of the lowest. The first transition at that point whose mean Kane energy is 1 eV or more lies 1.16 eV higher.", "Direct absorption that is under 1 per μm, but can still matter in a thick piece, begins at the least direct gap of 3.99 eV.", "Some polarisation reaches 1 per μm at 4.53 eV, and at 4.68 eV all of them do, a spread of 0.15 eV. By axis, it is first reached at 4.68 eV along a, 4.66 eV along b and 4.53 eV along c.", "Up to 11 eV, the mean ε₂, smoothed, has a peak of 1.7 at 6.4 eV.", "The remaining notes are on the crystal's structure and ground state.", "Only estimates put some other structures of this formula higher, so one may still be lower. They rest partly on a stored DFT result in the DFT code's r²SCAN+rVV10, shifted by a fit to the scale of the DFT code's r²SCAN, and partly on a structure that a learned potential relaxed, and DFT didn't."]}, "run_times": {"this_property": ["HSE06 single point with band energies (28 atoms, 45 k-points, bands at 1 k-point): 60 s on 16 vCPUs (AMD EPYC).", "r²SCAN single point with independent-particle optics, 2 runs (28 atoms, 54 k-points): 52 s (1 k-point for the optics, 45 empty bands) and 16 min (85 empty bands) on 4 vCPUs (AMD EPYC).", "Together these used 82 vCPU-minutes."]}}